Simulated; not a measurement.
{"formula": "NaAgO", "space_group": "I4/mmm", "property": "band gap under pressure", "method": {"name": "r²SCAN, from cells of slightly less and more volume with the shape and atoms relaxed, at 0 K", "program": "dft", "known_error": "In our tests of r²SCAN on nine mostly stiff crystals without moments, the gap's dE/d ln V was on average 1.0 eV from the measured one and its dE/dP 7 meV per GPa, though a soft crystal's error per GPa can be many times that."}, "notes": ["The remaining notes are on the crystal's structure and ground state.", "r²SCAN puts Cu's and Ag's filled d levels too high, so such a compound's gap is typically 0.8 to 1.5 eV too narrow, and can close."], "caution": "Some of these results are doubtful; see the notes after them.", "values": {"gap_slope_with_pressure_meV_per_GPa": 12.5, "gap_slope_with_log_volume_eV": -0.63, "least_direct_gap_slope_with_log_volume_eV": -1.31, "hydrostatic_bulk_modulus_GPa": 50.0}, "structure": {"cell": {"a": 9.426, "c": 4.6}, "sites": [["Na", "8i", 0.3405, 0, 0], ["Ag", "8h", 0.3421, 0.3421, 0], ["O", "8j", 0.1903, 0.5, 0]], "relaxed_in": "r²SCAN", "starting_structure": "a measured one from the Crystallography Open Database"}, "ground_state": {"method": "r²SCAN", "program": "dft", "energy_above_hull_meV_per_atom": 0, "band_gap_eV": 1.58, "magnetic_order": "none"}, "notes_on_the_results": {"notes": ["With 2% less and more volume (steps of 0.02 in ln V), and the shape and atoms relaxed, the pressure changes by +1.05 and −0.95 GPa, which is a bulk modulus of 50.0 GPa. Each 1% of volume changes a by 0.28% and c by 0.44%.", "The r²SCAN gap changes by +12 meV when squeezed and by −13 meV when stretched, so dE/d ln V is −0.63 eV and dE/dP is 12.5 meV per GPa.", "The least direct gap changes by +26 meV when squeezed and by −26 meV when stretched, so its dE/d ln V is −1.31 eV and its dE/dP is 26.2 meV per GPa.", "A slope of under 1 eV in the volume is within the method's error, so even its sign is unsure."]}, "run_times": {"this_property": ["r²SCAN relaxation in a fixed cell, 5 runs (12 atoms, 180 k-points): from 7 s (1 step) to 10 s (3 steps) on 16 vCPUs (AMD EPYC), summing to 42 s.", "r²SCAN single point with band energies, 3 runs (12 atoms, 45 k-points, bands at 34 k-points): 8 to 9 s each on 4 vCPUs (AMD EPYC), summing to 26 s.", "Together these used 13 vCPU-minutes."]}}